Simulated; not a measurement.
{"material": "amorphous Si₀.₆Ta₀.₄O₁.₈₉N₀.₂₁ on GaN", "family": "amorphous insulators on GaN and silicon carbide", "design": {"channel": "GaN", "host": "Si", "guest": "Ta", "share": 0.4, "nitrogen": 0.1}, "what": "one periodic stack of amorphous Si₀.₆Ta₀.₄O₁.₈₉N₀.₂₁ and GaN(0001), with two interfaces", "formula": "Ga120Ta15H18N129O77Si22", "method": "Quenched from the melt with the learned potential PET-MAD, and partly relaxed in r²SCAN with the channel's inner planes held. The barriers use this stack's line-up, HSE06 edges for the channel, and dielectric-dependent PBE0 edges for the vibrating glass. The channel is two mirrored halves, whose backs are capped with hydrogen and face each other across a gap.", "check_against_measurements": {"summary": "Barriers for holes were compared with 18 photoemission values from three groups, mostly of simple oxides on GaN. A change of insulator within one group's values was 0.63 eV off, against 1.03 eV for predicting no change, but among the metal oxides alone it was hardly better than predicting no change. Barriers for electrons failed the same check (1.6 eV off, no better than no change), and oxynitrides, the interface's own dipole and the other properties are unchecked.", "properties": {"barrier for holes": {"bar": "missed, with an error in a change of 0.63 eV, where 0.5 was allowed and predicting no change gives 1.03", "least_change_taken_as_resolved": "0.65 eV"}}, "failed": {"barrier for electrons": "an error in a change of 1.63 eV, against a bar of 0.50 and 1.60 for predicting no change"}}, "known_limit": "Against 12 measured cases on GaN and SiC, ten of this method's conduction edges were within about 0.8 eV, as often high as low. MgO's was about 3 eV too low, and that of an oxide of Al and Ti 1.5 eV too high. So a change in the barrier for electrons between insulators was no better than predicting none.", "caveats": ["By our own rule, a cell is partly crystallised if its cations' strongest Bragg peak is over half a perfect crystal's. Glassy ones have 0.15 to 0.4 of it, and some lie between.", "The hybrid's gaps of these glasses can miss those of real films by about 2 eV either way. Silica's is 9.9 eV against a measured 8.9 (Afanas'ev and Stesmans, 2000), and MgO's barriers on GaN are 2.3 eV for holes and 0.1 for electrons, against a measured 1.2 and 2.8 (Supardan and colleagues, 2019)."], "against_photoemission": "This very pair wasn't compared. In the check's SiO₂ on GaN, the barrier for holes is within 0.1 eV of the median of 2 series of measurements (whose values span 1.2 eV). Nitrogen moves the valence edge, and this design may miss by another amount.", "quench_ps": 13.8, "partly_crystallised": false, "strongest_bragg_peak_of_the_cations": 0.269, "barriers_ev": {"electrons": 2.13, "holes": 1.016}, "r2scan_gap_at_one_k_point_ev": 1.595, "largest_force_left_ev_angstrom": 0.257, "structure_from_learned_potential": {"lattice_angstrom": [[9.567, 5.524, 0.0], [-9.567, 5.524, 0.0], [0.0, 0.0, 47.326]], "sites_fractional": [["Ga", 0.9935, 0.495, 0.594], ["Ga", 0.1599, 0.8288, 0.5905], ["Ga", 0.0012, 0.0032, 0.5916], ["Ga", 0.1665, 0.335, 0.5917], ["Ga", 0.3204, 0.6607, 0.5974], ["Ga", 0.3377, 0.1655, 0.5944], ["Ga", 0.4976, 0.5055, 0.5936], ["Ga", 0.6653, 0.8333, 0.5908], ["Ga", 0.4954, 0.0011, 0.5873], ["Ga", 0.6641, 0.3391, 0.5914], ["Ga", 0.8316, 0.6692, 0.594], ["Ga", 0.8298, 0.1699, 0.5943], ["N", 0.1599, 0.6606, 0.5788], ["N", 0.329, 0.9978, 0.5779], ["N", 0.1716, 0.1679, 0.5802], ["N", 0.3335, 0.5058, 0.5794], ["N", 0.4935, 0.8303, 0.5819], ["N", 0.4968, 0.3377, 0.5798], ["N", 0.6656, 0.6688, 0.5785], ["N", 0.8305, 0.0027, 0.5794], ["N", 0.6629, 0.168, 0.5791], ["N", 0.8343, 0.5052, 0.5793], ["N", 0.995, 0.835, 0.5789], ["N", 0.9947, 0.3294, 0.5788], ["Ga", 0.1659, 0.6647, 0.5383], ["Ga", 0.3316, 0.0001, 0.5369], ["Ga", 0.1681, 0.1673, 0.5384], ["Ga", 0.334, 0.5017, 0.5385], ["Ga", 0.4979, 0.8306, 0.5381], ["Ga", 0.4992, 0.3343, 0.5384], ["Ga", 0.6668, 0.666, 0.5378], ["Ga", 0.8333, 0.0011, 0.538], ["Ga", 0.668, 0.1681, 0.5374], ["Ga", 0.8351, 0.5019, 0.5382], ["Ga", 0.9985, 0.8328, 0.5378], ["Ga", 0.9993, 0.3333, 0.5381], ["N", 0.0, 0.5, 0.5245], ["N", 0.1667, 0.8333, 0.5245], ["N", 0.0, 0.0, 0.5245], ["N", 0.1667, 0.3333, 0.5245], ["N", 0.3333, 0.6667, 0.5245], ["N", 0.3333, 0.1667, 0.5245], ["N", 0.5, 0.5, 0.5245], ["N", 0.6667, 0.8333, 0.5245], ["N", 0.5, 0.0, 0.5245], ["N", 0.6667, 0.3333, 0.5245], ["N", 0.8333, 0.6667, 0.5245], ["N", 0.8333, 0.1667, 0.5245], ["Ga", 0.0, 0.5, 0.4831], ["Ga", 0.1667, 0.8333, 0.4831], ["Ga", 0.0, 0.0, 0.4831], ["Ga", 0.1667, 0.3333, 0.4831], ["Ga", 0.3333, 0.6667, 0.4831], ["Ga", 0.3333, 0.1667, 0.4831], ["Ga", 0.5, 0.5, 0.4831], ["Ga", 0.6667, 0.8333, 0.4831], ["Ga", 0.5, 0.0, 0.4831], ["Ga", 0.6667, 0.3333, 0.4831], ["Ga", 0.8333, 0.6667, 0.4831], ["Ga", 0.8333, 0.1667, 0.4831], ["N", 0.1667, 0.6667, 0.4696], ["N", 0.3333, 1.0, 0.4696], ["N", 0.1667, 0.1667, 0.4696], ["N", 0.3333, 0.5, 0.4696], ["N", 0.5, 0.8333, 0.4696], ["N", 0.5, 0.3333, 0.4696], ["N", 0.6667, 0.6667, 0.4696], ["N", 0.8333, 1.0, 0.4696], ["N", 0.6667, 0.1667, 0.4696], ["N", 0.8333, 0.5, 0.4696], ["N", 0.0, 0.8333, 0.4696], ["N", 1.0, 0.3333, 0.4696], ["Ga", 0.1667, 0.6667, 0.4282], ["Ga", 0.3333, 1.0, 0.4282], ["Ga", 0.1667, 0.1667, 0.4282], ["Ga", 0.3333, 0.5, 0.4282], ["Ga", 0.5, 0.8333, 0.4282], ["Ga", 0.5, 0.3333, 0.4282], ["Ga", 0.6667, 0.6667, 0.4282], ["Ga", 0.8333, 1.0, 0.4282], ["Ga", 0.6667, 0.1667, 0.4282], ["Ga", 0.8333, 0.5, 0.4282], ["Ga", 0.0, 0.8333, 0.4282], ["Ga", 1.0, 0.3333, 0.4282], ["N", 0.0, 0.5, 0.4147], ["N", 0.1667, 0.8333, 0.4147], ["N", 0.0, 0.0, 0.4147], ["N", 0.1667, 0.3333, 0.4147], ["N", 0.3333, 0.6667, 0.4147], ["N", 0.3333, 0.1667, 0.4147], ["N", 0.5, 0.5, 0.4147], ["N", 0.6667, 0.8333, 0.4147], ["N", 0.5, 0.0, 0.4147], ["N", 0.6667, 0.3333, 0.4147], ["N", 0.8333, 0.6667, 0.4147], ["N", 0.8333, 0.1667, 0.4147], ["Ga", 0.0, 0.5, 0.3733], ["Ga", 0.1667, 0.8333, 0.3733], ["Ga", 0.0, 0.0, 0.3733], ["Ga", 0.1667, 0.3333, 0.3733], ["Ga", 0.3333, 0.6667, 0.3733], ["Ga", 0.3333, 0.1667, 0.3733], ["Ga", 0.5, 0.5, 0.3733], ["Ga", 0.6667, 0.8333, 0.3733], ["Ga", 0.5, 0.0, 0.3733], ["Ga", 0.6667, 0.3333, 0.3733], ["Ga", 0.8333, 0.6667, 0.3733], ["Ga", 0.8333, 0.1667, 0.3733], ["N", 0.1667, 0.6667, 0.3598], ["N", 0.3333, 1.0, 0.3598], ["N", 0.1667, 0.1667, 0.3598], ["N", 0.3333, 0.5, 0.3598], ["N", 0.5, 0.8333, 0.3598], ["N", 0.5, 0.3333, 0.3598], ["N", 0.6667, 0.6667, 0.3598], ["N", 0.8333, 1.0, 0.3598], ["N", 0.6667, 0.1667, 0.3598], ["N", 0.8333, 0.5, 0.3598], ["N", 0.0, 0.8333, 0.3598], ["N", 1.0, 0.3333, 0.3598], ["H", 0.3333, 1.0, 0.3383], ["H", 0.1667, 0.1667, 0.3383], ["H", 0.3333, 0.5, 0.3383], ["H", 0.5, 0.8333, 0.3383], ["H", 0.6667, 0.6667, 0.3383], ["H", 0.6667, 0.1667, 0.3383], ["H", 0.8333, 0.5, 0.3383], ["H", 0.0, 0.8333, 0.3383], ["H", 1.0, 0.3333, 0.3383], ["Ga", 0.9948, 0.5009, 0.0013], ["Ga", 0.1695, 0.8337, 0.0008], ["Ga", 0.0065, 0.0058, 0.9996], ["Ga", 0.1663, 0.3344, 0.0016], ["Ga", 0.3267, 0.6607, 0.9993], ["Ga", 0.3326, 0.1662, 0.0043], ["Ga", 0.4967, 0.5, 0.9996], ["Ga", 0.6759, 0.8401, 0.9945], ["Ga", 0.4982, 0.9999, 1.0], ["Ga", 0.6641, 0.3332, 0.0034], ["Ga", 0.8359, 0.6678, 0.9993], ["Ga", 0.8349, 0.1686, 0.0074], ["N", 0.1634, 0.6652, 0.0145], ["N", 0.3346, 0.9988, 0.0153], ["N", 0.1656, 0.1697, 0.0153], ["N", 0.3328, 0.5006, 0.0145], ["N", 0.5024, 0.8307, 0.0102], ["N", 0.4995, 0.3359, 0.0147], ["N", 0.6685, 0.6712, 0.011], ["N", 0.8355, 0.0009, 0.0133], ["N", 0.6654, 0.165, 0.0141], ["N", 0.8311, 0.5011, 0.0148], ["N", 0.0015, 0.8358, 0.0125], ["N", 0.9982, 0.3359, 0.0154], ["Ga", 0.1669, 0.6667, 0.0551], ["Ga", 0.3333, 0.999, 0.0557], ["Ga", 0.1658, 0.167, 0.0557], ["Ga", 0.3336, 0.5005, 0.055], ["Ga", 0.5008, 0.8321, 0.0532], ["Ga", 0.4996, 0.3346, 0.0556], ["Ga", 0.667, 0.6677, 0.0535], ["Ga", 0.8332, 0.9976, 0.0551], ["Ga", 0.6649, 0.1659, 0.056], ["Ga", 0.834, 0.5011, 0.0555], ["Ga", 0.0005, 0.8335, 0.0543], ["Ga", 0.0014, 0.3353, 0.0563], ["N", 0.0, 0.5, 0.0684], ["N", 0.1667, 0.8333, 0.0684], ["N", 0.0, 0.0, 0.0684], ["N", 0.1667, 0.3333, 0.0684], ["N", 0.3333, 0.6667, 0.0684], ["N", 0.3333, 0.1667, 0.0684], ["N", 0.5, 0.5, 0.0684], ["N", 0.6667, 0.8333, 0.0684], ["N", 0.5, 0.0, 0.0684], ["N", 0.6667, 0.3333, 0.0684], ["N", 0.8333, 0.6667, 0.0684], ["N", 0.8333, 0.1667, 0.0684], ["Ga", 0.0, 0.5, 0.1098], ["Ga", 0.1667, 0.8333, 0.1098], ["Ga", 0.0, 0.0, 0.1098], ["Ga", 0.1667, 0.3333, 0.1098], ["Ga", 0.3333, 0.6667, 0.1098], ["Ga", 0.3333, 0.1667, 0.1098], ["Ga", 0.5, 0.5, 0.1098], ["Ga", 0.6667, 0.8333, 0.1098], ["Ga", 0.5, 0.0, 0.1098], ["Ga", 0.6667, 0.3333, 0.1098], ["Ga", 0.8333, 0.6667, 0.1098], ["Ga", 0.8333, 0.1667, 0.1098], ["N", 0.1667, 0.6667, 0.1233], ["N", 0.3333, 1.0, 0.1233], ["N", 0.1667, 0.1667, 0.1233], ["N", 0.3333, 0.5, 0.1233], ["N", 0.5, 0.8333, 0.1233], ["N", 0.5, 0.3333, 0.1233], ["N", 0.6667, 0.6667, 0.1233], ["N", 0.8333, 1.0, 0.1233], ["N", 0.6667, 0.1667, 0.1233], ["N", 0.8333, 0.5, 0.1233], ["N", 0.0, 0.8333, 0.1233], ["N", 1.0, 0.3333, 0.1233], ["Ga", 0.1667, 0.6667, 0.1646], ["Ga", 0.3333, 1.0, 0.1646], ["Ga", 0.1667, 0.1667, 0.1646], ["Ga", 0.3333, 0.5, 0.1646], ["Ga", 0.5, 0.8333, 0.1646], ["Ga", 0.5, 0.3333, 0.1646], ["Ga", 0.6667, 0.6667, 0.1646], ["Ga", 0.8333, 1.0, 0.1646], ["Ga", 0.6667, 0.1667, 0.1646], ["Ga", 0.8333, 0.5, 0.1646], ["Ga", 0.0, 0.8333, 0.1646], ["Ga", 1.0, 0.3333, 0.1646], ["N", 0.0, 0.5, 0.1782], ["N", 0.1667, 0.8333, 0.1782], ["N", 0.0, 0.0, 0.1782], ["N", 0.1667, 0.3333, 0.1782], ["N", 0.3333, 0.6667, 0.1782], ["N", 0.3333, 0.1667, 0.1782], ["N", 0.5, 0.5, 0.1782], ["N", 0.6667, 0.8333, 0.1782], ["N", 0.5, 0.0, 0.1782], ["N", 0.6667, 0.3333, 0.1782], ["N", 0.8333, 0.6667, 0.1782], ["N", 0.8333, 0.1667, 0.1782], ["Ga", 0.0, 0.5, 0.2195], ["Ga", 0.1667, 0.8333, 0.2195], ["Ga", 0.0, 0.0, 0.2195], ["Ga", 0.1667, 0.3333, 0.2195], ["Ga", 0.3333, 0.6667, 0.2195], ["Ga", 0.3333, 0.1667, 0.2195], ["Ga", 0.5, 0.5, 0.2195], ["Ga", 0.6667, 0.8333, 0.2195], ["Ga", 0.5, 0.0, 0.2195], ["Ga", 0.6667, 0.3333, 0.2195], ["Ga", 0.8333, 0.6667, 0.2195], ["Ga", 0.8333, 0.1667, 0.2195], ["N", 0.1667, 0.6667, 0.233], ["N", 0.3333, 1.0, 0.233], ["N", 0.1667, 0.1667, 0.233], ["N", 0.3333, 0.5, 0.233], ["N", 0.5, 0.8333, 0.233], ["N", 0.5, 0.3333, 0.233], ["N", 0.6667, 0.6667, 0.233], ["N", 0.8333, 1.0, 0.233], ["N", 0.6667, 0.1667, 0.233], ["N", 0.8333, 0.5, 0.233], ["N", 0.0, 0.8333, 0.233], ["N", 1.0, 0.3333, 0.233], ["H", 0.3333, 1.0, 0.2546], ["H", 0.1667, 0.1667, 0.2546], ["H", 0.3333, 0.5, 0.2546], ["H", 0.5, 0.8333, 0.2546], ["H", 0.6667, 0.6667, 0.2546], ["H", 0.6667, 0.1667, 0.2546], ["H", 0.8333, 0.5, 0.2546], ["H", 0.0, 0.8333, 0.2546], ["H", 1.0, 0.3333, 0.2546], ["O", 0.0285, 0.038, 0.9613], ["Ta", 0.8513, 0.3484, 0.8175], ["N", 0.8554, 0.9569, 0.831], ["Ta", 0.1797, 0.9184, 0.764], ["O", 0.4142, 0.553, 0.9106], ["O", 0.0405, 0.5759, 0.7308], ["N", 0.9894, 0.1862, 0.865], ["O", 0.8035, 0.6748, 0.6323], ["O", 0.9824, 0.4751, 0.9618], ["O", 0.3053, 0.8895, 0.7932], ["Si", 0.1454, 0.3557, 0.7049], ["O", 0.8557, 0.3429, 0.8589], ["N", 0.0799, 0.1807, 0.9178], ["O", 0.2114, 0.5833, 0.7688], ["O", 0.2321, 0.0828, 0.785], ["O", 0.1483, 0.8236, 0.628], ["Ta", 0.2677, 0.2461, 0.8062], ["O", 0.9877, 0.449, 0.6329], ["O", 0.9882, 0.0249, 0.6306], ["O", 0.7513, 0.0744, 0.7371], ["O", 0.2695, 0.4075, 0.8238], ["Si", 0.8829, 0.6461, 0.7959], ["Ta", 0.4772, 0.1093, 0.8435], ["O", 0.3105, 0.0277, 0.9154], ["Si", 0.4623, 0.4597, 0.9291], ["O", 0.39, 0.363, 0.7774], ["O", 0.3782, 0.2053, 0.8312], ["Si", 0.4703, 0.7944, 0.8366], ["Ta", 0.7658, 0.4761, 0.9398], ["Si", 0.8442, 0.6341, 0.8586], ["O", 0.8918, 0.7461, 0.707], ["N", 0.8038, 0.1517, 0.6348], ["Si", 0.2104, 0.5123, 0.8316], ["O", 0.1303, 0.3423, 0.9643], ["Si", 0.9004, 0.0723, 0.8035], ["O", 0.8513, 0.6399, 0.9611], ["Si", 0.8441, 0.2309, 0.7241], ["O", 0.2076, 0.5298, 0.8656], ["O", 0.1772, 0.2298, 0.7002], ["O", 0.6479, 0.2395, 0.8236], ["O", 0.9211, 0.6294, 0.8294], ["O", 0.6661, 0.6884, 0.6787], ["Ta", 0.8375, 0.0095, 0.649], ["Ta", 0.2104, 0.1224, 0.9338], ["O", 0.2149, 0.7621, 0.9029], ["O", 0.6396, 0.4665, 0.7468], ["O", 0.5536, 0.2478, 0.7693], ["O", 0.8078, 0.383, 0.9097], ["Si", 0.7061, 0.9272, 0.7519], ["N", 0.2638, 0.6471, 0.6365], ["O", 0.7121, 0.8151, 0.7306], ["O", 0.2561, 0.5034, 0.7211], ["O", 0.2841, 0.8366, 0.7419], ["O", 0.8457, 0.1875, 0.8035], ["Si", 0.712, 0.3782, 0.7606], ["Si", 0.2572, 0.1441, 0.7095], ["O", 0.7796, 0.322, 0.7378], ["Si", 0.6658, 0.6706, 0.6446], ["O", 0.0686, 0.1666, 0.802], ["O", 0.8265, 0.2128, 0.6903], ["O", 0.467, 0.4927, 0.9621], ["Si", 0.7403, 0.7823, 0.8253], ["Ta", 0.3489, 0.7789, 0.7714], ["O", 0.164, 0.0093, 0.7296], ["O", 0.4355, 0.8009, 0.9241], ["O", 0.8174, 0.9653, 0.7776], ["Si", 0.4822, 0.3331, 0.7545], ["O", 0.6247, 0.4936, 0.9221], ["Ta", 0.8879, 0.0004, 0.9295], ["O", 0.3118, 0.0983, 0.6823], ["Si", 0.1281, 0.5, 0.7402], ["Si", 0.4136, 0.0877, 0.6589], ["O", 0.3586, 0.2986, 0.9202], ["Si", 0.9424, 0.0152, 0.8629], ["Ta", 0.3202, 0.649, 0.8983], ["O", 0.9696, 0.7086, 0.8813], ["O", 0.5859, 0.7634, 0.8229], ["O", 0.508, 0.9556, 0.8329], ["O", 0.8458, 0.9516, 0.6862], ["N", 0.0209, 0.3223, 0.7317], ["O", 0.7634, 0.6943, 0.8001], ["O", 0.304, 0.1445, 0.967], ["O", 0.7246, 0.4781, 0.8678], ["O", 0.704, 0.3532, 0.6285], ["O", 0.3971, 0.1505, 0.6294], ["Si", 0.1421, 0.4737, 0.6442], ["O", 0.7564, 0.7129, 0.8544], ["O", 0.8349, 0.1377, 0.9211], ["Ta", 0.9994, 0.2708, 0.899], ["O", 0.1116, 0.4137, 0.6764], ["O", 0.7473, 0.8913, 0.9572], ["O", 0.0627, 0.9336, 0.9181], ["O", 0.1802, 0.3662, 0.6291], ["O", 0.8471, 0.9324, 0.8916], ["O", 0.3057, 0.9703, 0.8619], ["Ta", 0.346, 0.8985, 0.9371], ["Ta", 0.7667, 0.2925, 0.6582], ["N", 0.1266, 0.7177, 0.6782], ["O", 0.0546, 0.4561, 0.8189], ["O", 0.2655, 0.6176, 0.9624], ["O", 0.4478, 0.7572, 0.8697], ["O", 0.2007, 0.8298, 0.9627], ["N", 0.0142, 0.7726, 0.7768], ["O", 0.5816, 0.202, 0.8768], ["O", 0.5213, 0.5533, 0.6315], ["O", 0.5441, 0.8547, 0.7642], ["O", 0.4902, 0.0117, 0.9616], ["Si", 0.7353, 0.3449, 0.8783], ["O", 0.577, 0.175, 0.6697], ["Ta", 0.9718, 0.6284, 0.6988], ["Ta", 0.1419, 0.8849, 0.8864], ["Si", 0.2314, 0.7772, 0.6496], ["O", 0.6671, 0.3372, 0.9645], ["O", 0.6882, 0.8337, 0.633], ["O", 0.1311, 0.4735, 0.917], ["O", 0.8411, 0.4626, 0.6803], ["Si", 0.7799, 0.7965, 0.7017], ["O", 0.3807, 0.9256, 0.6554], ["Si", 0.1277, 0.4773, 0.9519], ["N", 0.8236, 0.468, 0.7876], ["O", 0.073, 0.9829, 0.8631], ["O", 0.326, 0.6779, 0.8195], ["O", 0.3919, 0.2598, 0.7271]]}, "structure_after_r2scan": {"lattice_angstrom": [[9.567, 5.524, 0.0], [-9.567, 5.524, 0.0], [0.0, 0.0, 47.326]], "sites_fractional": [["Ga", 0.9955, 0.4906, 0.594], ["Ga", 0.161, 0.8255, 0.5913], ["Ga", 0.9995, 0.0015, 0.5932], ["Ga", 0.1676, 0.3312, 0.5905], ["Ga", 0.3221, 0.658, 0.597], ["Ga", 0.3402, 0.158, 0.5926], ["Ga", 0.4983, 0.5052, 0.5935], ["Ga", 0.6649, 0.8342, 0.5929], ["Ga", 0.4906, 0.008, 0.5927], ["Ga", 0.6671, 0.336, 0.5919], ["Ga", 0.8307, 0.6672, 0.5937], ["Ga", 0.828, 0.1641, 0.5928], ["N", 0.1597, 0.6574, 0.579], ["N", 0.3245, 0.9916, 0.5765], ["N", 0.1719, 0.1629, 0.5805], ["N", 0.3343, 0.5036, 0.5789], ["N", 0.4938, 0.8349, 0.5837], ["N", 0.498, 0.335, 0.5807], ["N", 0.6656, 0.6698, 0.5786], ["N", 0.8309, 0.9984, 0.5792], ["N", 0.6614, 0.166, 0.5788], ["N", 0.8355, 0.5029, 0.5797], ["N", 0.9964, 0.8339, 0.58], ["N", 0.9955, 0.3262, 0.5783], ["Ga", 0.1658, 0.6646, 0.5384], ["Ga", 0.3322, 0.9988, 0.5366], ["Ga", 0.1676, 0.1657, 0.5384], ["Ga", 0.3343, 0.5019, 0.5383], ["Ga", 0.4981, 0.8329, 0.5395], ["Ga", 0.4996, 0.3341, 0.5385], ["Ga", 0.6669, 0.6672, 0.538], ["Ga", 0.833, 0.9999, 0.5381], ["Ga", 0.6662, 0.1664, 0.5379], ["Ga", 0.8351, 0.5014, 0.5384], ["Ga", 0.9993, 0.8333, 0.5385], ["Ga", 0.9991, 0.3329, 0.5378], ["N", 0.0, 0.5, 0.5245], ["N", 0.1667, 0.8333, 0.5245], ["N", 0.0, 0.0, 0.5245], ["N", 0.1667, 0.3333, 0.5245], ["N", 0.3333, 0.6667, 0.5245], ["N", 0.3333, 0.1667, 0.5245], ["N", 0.5, 0.5, 0.5245], ["N", 0.6667, 0.8333, 0.5245], ["N", 0.5, 0.0, 0.5245], ["N", 0.6667, 0.3333, 0.5245], ["N", 0.8333, 0.6667, 0.5245], ["N", 0.8333, 0.1667, 0.5245], ["Ga", 0.0, 0.5, 0.4831], ["Ga", 0.1667, 0.8333, 0.4831], ["Ga", 0.0, 0.0, 0.4831], ["Ga", 0.1667, 0.3333, 0.4831], ["Ga", 0.3333, 0.6667, 0.4831], ["Ga", 0.3333, 0.1667, 0.4831], ["Ga", 0.5, 0.5, 0.4831], ["Ga", 0.6667, 0.8333, 0.4831], ["Ga", 0.5, 0.0, 0.4831], ["Ga", 0.6667, 0.3333, 0.4831], ["Ga", 0.8333, 0.6667, 0.4831], ["Ga", 0.8333, 0.1667, 0.4831], ["N", 0.1667, 0.6667, 0.4696], ["N", 0.3333, 1.0, 0.4696], ["N", 0.1667, 0.1667, 0.4696], ["N", 0.3333, 0.5, 0.4696], ["N", 0.5, 0.8333, 0.4696], ["N", 0.5, 0.3333, 0.4696], ["N", 0.6667, 0.6667, 0.4696], ["N", 0.8333, 1.0, 0.4696], ["N", 0.6667, 0.1667, 0.4696], ["N", 0.8333, 0.5, 0.4696], ["N", 0.0, 0.8333, 0.4696], ["N", 1.0, 0.3333, 0.4696], ["Ga", 0.1667, 0.6667, 0.4282], ["Ga", 0.3333, 1.0, 0.4282], ["Ga", 0.1667, 0.1667, 0.4282], ["Ga", 0.3333, 0.5, 0.4282], ["Ga", 0.5, 0.8333, 0.4282], ["Ga", 0.5, 0.3333, 0.4282], ["Ga", 0.6667, 0.6667, 0.4282], ["Ga", 0.8333, 1.0, 0.4282], ["Ga", 0.6667, 0.1667, 0.4282], ["Ga", 0.8333, 0.5, 0.4282], ["Ga", 0.0, 0.8333, 0.4282], ["Ga", 1.0, 0.3333, 0.4282], ["N", 0.0, 0.5, 0.4147], ["N", 0.1667, 0.8333, 0.4147], ["N", 0.0, 0.0, 0.4147], ["N", 0.1667, 0.3333, 0.4147], ["N", 0.3333, 0.6667, 0.4147], ["N", 0.3333, 0.1667, 0.4147], ["N", 0.5, 0.5, 0.4147], ["N", 0.6667, 0.8333, 0.4147], ["N", 0.5, 0.0, 0.4147], ["N", 0.6667, 0.3333, 0.4147], ["N", 0.8333, 0.6667, 0.4147], ["N", 0.8333, 0.1667, 0.4147], ["Ga", 0.0, 0.5, 0.3733], ["Ga", 0.1667, 0.8333, 0.3733], ["Ga", 0.0, 0.0, 0.3733], ["Ga", 0.1667, 0.3333, 0.3733], ["Ga", 0.3333, 0.6667, 0.3733], ["Ga", 0.3333, 0.1667, 0.3733], ["Ga", 0.5, 0.5, 0.3733], ["Ga", 0.6667, 0.8333, 0.3733], ["Ga", 0.5, 0.0, 0.3733], ["Ga", 0.6667, 0.3333, 0.3733], ["Ga", 0.8333, 0.6667, 0.3733], ["Ga", 0.8333, 0.1667, 0.3733], ["N", 0.1667, 0.6667, 0.3598], ["N", 0.3333, 1.0, 0.3598], ["N", 0.1667, 0.1667, 0.3598], ["N", 0.3333, 0.5, 0.3598], ["N", 0.5, 0.8333, 0.3598], ["N", 0.5, 0.3333, 0.3598], ["N", 0.6667, 0.6667, 0.3598], ["N", 0.8333, 1.0, 0.3598], ["N", 0.6667, 0.1667, 0.3598], ["N", 0.8333, 0.5, 0.3598], ["N", 0.0, 0.8333, 0.3598], ["N", 1.0, 0.3333, 0.3598], ["H", 0.3333, 1.0, 0.3383], ["H", 0.1667, 0.1667, 0.3383], ["H", 0.3333, 0.5, 0.3383], ["H", 0.5, 0.8333, 0.3383], ["H", 0.6667, 0.6667, 0.3383], ["H", 0.6667, 0.1667, 0.3383], ["H", 0.8333, 0.5, 0.3383], ["H", 0.0, 0.8333, 0.3383], ["H", 1.0, 0.3333, 0.3383], ["Ga", 0.9977, 0.5026, 0.0008], ["Ga", 0.1723, 0.8352, 0.0001], ["Ga", 0.0102, 0.008, 0.9971], ["Ga", 0.1681, 0.3352, 0.0011], ["Ga", 0.3296, 0.6621, 0.9993], ["Ga", 0.335, 0.1675, 0.0031], ["Ga", 0.5, 0.5007, 0.999], ["Ga", 0.6821, 0.8472, 0.9926], ["Ga", 0.5002, 0.9999, 0.9998], ["Ga", 0.6666, 0.3342, 0.003], ["Ga", 0.8386, 0.669, 0.9986], ["Ga", 0.8373, 0.17, 0.0066], ["N", 0.1659, 0.6665, 0.0143], ["N", 0.3371, 0.0, 0.015], ["N", 0.1676, 0.1702, 0.0144], ["N", 0.3357, 0.5011, 0.014], ["N", 0.5057, 0.8314, 0.0102], ["N", 0.5019, 0.3363, 0.0145], ["N", 0.6713, 0.6742, 0.0099], ["N", 0.8407, 0.0036, 0.0126], ["N", 0.6674, 0.1656, 0.014], ["N", 0.8338, 0.5023, 0.0146], ["N", 0.0044, 0.8384, 0.0118], ["N", 0.0003, 0.3378, 0.0151], ["Ga", 0.1669, 0.667, 0.0549], ["Ga", 0.3335, 0.9992, 0.0554], ["Ga", 0.1658, 0.1667, 0.055], ["Ga", 0.334, 0.5005, 0.0547], ["Ga", 0.5015, 0.8322, 0.053], ["Ga", 0.4997, 0.3344, 0.0553], ["Ga", 0.6674, 0.6684, 0.0529], ["Ga", 0.834, 0.9978, 0.0545], ["Ga", 0.6651, 0.1659, 0.0557], ["Ga", 0.8343, 0.5013, 0.0553], ["Ga", 0.0009, 0.8343, 0.0538], ["Ga", 0.0014, 0.3354, 0.056], ["N", 0.0, 0.5, 0.0684], ["N", 0.1667, 0.8333, 0.0684], ["N", 0.0, 0.0, 0.0684], ["N", 0.1667, 0.3333, 0.0684], ["N", 0.3333, 0.6667, 0.0684], ["N", 0.3333, 0.1667, 0.0684], ["N", 0.5, 0.5, 0.0684], ["N", 0.6667, 0.8333, 0.0684], ["N", 0.5, 0.0, 0.0684], ["N", 0.6667, 0.3333, 0.0684], ["N", 0.8333, 0.6667, 0.0684], ["N", 0.8333, 0.1667, 0.0684], ["Ga", 0.0, 0.5, 0.1098], ["Ga", 0.1667, 0.8333, 0.1098], ["Ga", 0.0, 0.0, 0.1098], ["Ga", 0.1667, 0.3333, 0.1098], ["Ga", 0.3333, 0.6667, 0.1098], ["Ga", 0.3333, 0.1667, 0.1098], ["Ga", 0.5, 0.5, 0.1098], ["Ga", 0.6667, 0.8333, 0.1098], ["Ga", 0.5, 0.0, 0.1098], ["Ga", 0.6667, 0.3333, 0.1098], ["Ga", 0.8333, 0.6667, 0.1098], ["Ga", 0.8333, 0.1667, 0.1098], ["N", 0.1667, 0.6667, 0.1233], ["N", 0.3333, 1.0, 0.1233], ["N", 0.1667, 0.1667, 0.1233], ["N", 0.3333, 0.5, 0.1233], ["N", 0.5, 0.8333, 0.1233], ["N", 0.5, 0.3333, 0.1233], ["N", 0.6667, 0.6667, 0.1233], ["N", 0.8333, 1.0, 0.1233], ["N", 0.6667, 0.1667, 0.1233], ["N", 0.8333, 0.5, 0.1233], ["N", 0.0, 0.8333, 0.1233], ["N", 1.0, 0.3333, 0.1233], ["Ga", 0.1667, 0.6667, 0.1646], ["Ga", 0.3333, 1.0, 0.1646], ["Ga", 0.1667, 0.1667, 0.1646], ["Ga", 0.3333, 0.5, 0.1646], ["Ga", 0.5, 0.8333, 0.1646], ["Ga", 0.5, 0.3333, 0.1646], ["Ga", 0.6667, 0.6667, 0.1646], ["Ga", 0.8333, 1.0, 0.1646], ["Ga", 0.6667, 0.1667, 0.1646], ["Ga", 0.8333, 0.5, 0.1646], ["Ga", 0.0, 0.8333, 0.1646], ["Ga", 1.0, 0.3333, 0.1646], ["N", 0.0, 0.5, 0.1782], ["N", 0.1667, 0.8333, 0.1782], ["N", 0.0, 0.0, 0.1782], ["N", 0.1667, 0.3333, 0.1782], ["N", 0.3333, 0.6667, 0.1782], ["N", 0.3333, 0.1667, 0.1782], ["N", 0.5, 0.5, 0.1782], ["N", 0.6667, 0.8333, 0.1782], ["N", 0.5, 0.0, 0.1782], ["N", 0.6667, 0.3333, 0.1782], ["N", 0.8333, 0.6667, 0.1782], ["N", 0.8333, 0.1667, 0.1782], ["Ga", 0.0, 0.5, 0.2195], ["Ga", 0.1667, 0.8333, 0.2195], ["Ga", 0.0, 0.0, 0.2195], ["Ga", 0.1667, 0.3333, 0.2195], ["Ga", 0.3333, 0.6667, 0.2195], ["Ga", 0.3333, 0.1667, 0.2195], ["Ga", 0.5, 0.5, 0.2195], ["Ga", 0.6667, 0.8333, 0.2195], ["Ga", 0.5, 0.0, 0.2195], ["Ga", 0.6667, 0.3333, 0.2195], ["Ga", 0.8333, 0.6667, 0.2195], ["Ga", 0.8333, 0.1667, 0.2195], ["N", 0.1667, 0.6667, 0.233], ["N", 0.3333, 1.0, 0.233], ["N", 0.1667, 0.1667, 0.233], ["N", 0.3333, 0.5, 0.233], ["N", 0.5, 0.8333, 0.233], ["N", 0.5, 0.3333, 0.233], ["N", 0.6667, 0.6667, 0.233], ["N", 0.8333, 1.0, 0.233], ["N", 0.6667, 0.1667, 0.233], ["N", 0.8333, 0.5, 0.233], ["N", 0.0, 0.8333, 0.233], ["N", 1.0, 0.3333, 0.233], ["H", 0.3333, 1.0, 0.2546], ["H", 0.1667, 0.1667, 0.2546], ["H", 0.3333, 0.5, 0.2546], ["H", 0.5, 0.8333, 0.2546], ["H", 0.6667, 0.6667, 0.2546], ["H", 0.6667, 0.1667, 0.2546], ["H", 0.8333, 0.5, 0.2546], ["H", 0.0, 0.8333, 0.2546], ["H", 1.0, 0.3333, 0.2546], ["O", 0.0358, 0.0386, 0.9583], ["Ta", 0.8652, 0.3285, 0.8164], ["N", 0.8655, 0.9345, 0.8285], ["Ta", 0.1863, 0.8822, 0.7616], ["O", 0.4255, 0.5362, 0.9107], ["O", 0.048, 0.5385, 0.7304], ["N", 0.0164, 0.1689, 0.8586], ["O", 0.805, 0.6722, 0.6319], ["O", 0.9868, 0.4795, 0.9608], ["O", 0.2984, 0.8429, 0.7915], ["Si", 0.148, 0.3206, 0.7025], ["O", 0.8751, 0.3233, 0.8595], ["N", 0.1026, 0.1801, 0.9134], ["O", 0.2179, 0.5408, 0.7676], ["O", 0.2369, 0.0451, 0.7831], ["O", 0.1704, 0.8235, 0.6289], ["Ta", 0.2778, 0.213, 0.8034], ["O", 0.9873, 0.4323, 0.6327], ["O", 0.9834, 0.0288, 0.6322], ["O", 0.7459, 0.0351, 0.7336], ["O", 0.2825, 0.3744, 0.822], ["Si", 0.8868, 0.6125, 0.7926], ["Ta", 0.4936, 0.086, 0.8429], ["O", 0.3278, 0.015, 0.9149], ["Si", 0.4756, 0.4431, 0.9288], ["O", 0.3962, 0.3261, 0.774], ["O", 0.3942, 0.1757, 0.8281], ["Si", 0.4768, 0.7636, 0.8359], ["Ta", 0.7823, 0.4732, 0.94], ["Si", 0.8624, 0.6097, 0.8559], ["O", 0.8897, 0.7121, 0.7069], ["N", 0.7944, 0.1391, 0.6323], ["Si", 0.2199, 0.4736, 0.8316], ["O", 0.1271, 0.3402, 0.9641], ["Si", 0.9122, 0.0517, 0.8012], ["O", 0.8557, 0.6393, 0.9609], ["Si", 0.8467, 0.1896, 0.7206], ["O", 0.2033, 0.47, 0.8666], ["O", 0.1785, 0.1942, 0.697], ["O", 0.6656, 0.2152, 0.8231], ["O", 0.926, 0.59, 0.8259], ["O", 0.6642, 0.6659, 0.6789], ["Ta", 0.8412, 0.0165, 0.6534], ["Ta", 0.2195, 0.1107, 0.9317], ["O", 0.2283, 0.7477, 0.9035], ["O", 0.6472, 0.4306, 0.7433], ["O", 0.5591, 0.2108, 0.7655], ["O", 0.8166, 0.379, 0.9095], ["Si", 0.7076, 0.8954, 0.751], ["N", 0.2616, 0.6283, 0.6359], ["O", 0.7128, 0.7793, 0.731], ["O", 0.2599, 0.463, 0.7197], ["O", 0.2904, 0.7969, 0.7402], ["O", 0.8609, 0.1698, 0.8017], ["Si", 0.7185, 0.3407, 0.7569], ["Si", 0.2648, 0.1139, 0.7058], ["O", 0.7813, 0.2827, 0.7331], ["Si", 0.6693, 0.6705, 0.6447], ["O", 0.08, 0.1414, 0.7975], ["O", 0.8367, 0.1646, 0.6858], ["O", 0.4686, 0.4718, 0.9617], ["Si", 0.7535, 0.7586, 0.8236], ["Ta", 0.3508, 0.7379, 0.7702], ["O", 0.182, 0.9772, 0.7259], ["O", 0.4502, 0.7874, 0.9244], ["O", 0.8249, 0.945, 0.7755], ["Si", 0.4895, 0.2985, 0.7509], ["O", 0.6397, 0.4884, 0.9218], ["Ta", 0.9001, 0.0208, 0.9263], ["O", 0.3192, 0.0824, 0.6764], ["Si", 0.1321, 0.4589, 0.739], ["Si", 0.4297, 0.0593, 0.658], ["O", 0.3785, 0.2831, 0.9187], ["Si", 0.9562, 0.995, 0.8601], ["Ta", 0.3351, 0.6369, 0.9007], ["O", 0.9927, 0.6857, 0.8774], ["O", 0.5957, 0.7339, 0.8235], ["O", 0.5131, 0.9243, 0.8314], ["O", 0.8532, 0.9224, 0.6868], ["N", 0.0218, 0.2827, 0.7289], ["O", 0.7737, 0.6684, 0.7983], ["O", 0.3078, 0.1366, 0.966], ["O", 0.7391, 0.4558, 0.8651], ["O", 0.704, 0.349, 0.6296], ["O", 0.4333, 0.1029, 0.6242], ["Si", 0.1426, 0.4555, 0.6438], ["O", 0.7824, 0.6968, 0.8524], ["O", 0.8685, 0.1617, 0.9123], ["Ta", 0.0441, 0.2802, 0.8889], ["O", 0.1119, 0.3859, 0.6753], ["O", 0.7581, 0.9167, 0.9557], ["O", 0.0815, 0.9214, 0.9157], ["O", 0.1818, 0.3509, 0.6279], ["O", 0.8649, 0.9322, 0.8902], ["O", 0.3229, 0.9533, 0.8619], ["Ta", 0.3508, 0.8836, 0.9372], ["Ta", 0.7716, 0.2791, 0.6561], ["N", 0.1272, 0.6924, 0.6783], ["O", 0.0681, 0.429, 0.8183], ["O", 0.2687, 0.6182, 0.9623], ["O", 0.4449, 0.7255, 0.8689], ["O", 0.2044, 0.8295, 0.9623], ["N", 0.0162, 0.7355, 0.7722], ["O", 0.5994, 0.1818, 0.876], ["O", 0.5245, 0.5566, 0.6309], ["O", 0.5481, 0.822, 0.7642], ["O", 0.4965, 0.9974, 0.9614], ["Si", 0.7518, 0.3269, 0.8782], ["O", 0.5879, 0.1555, 0.6703], ["Ta", 0.9781, 0.6018, 0.7004], ["Ta", 0.1555, 0.8679, 0.885], ["Si", 0.2366, 0.7583, 0.6506], ["O", 0.6771, 0.3337, 0.9643], ["O", 0.6955, 0.8365, 0.6353], ["O", 0.1462, 0.4767, 0.9169], ["O", 0.8543, 0.4347, 0.6817], ["Si", 0.7825, 0.7687, 0.7017], ["O", 0.3912, 0.8965, 0.6587], ["Si", 0.1305, 0.4766, 0.9511], ["N", 0.8295, 0.4343, 0.784], ["O", 0.0813, 0.9557, 0.8604], ["O", 0.3322, 0.6402, 0.8201], ["O", 0.4002, 0.2308, 0.7231]]}, "definitions": "The barrier for holes is the channel's valence edge less the insulator's, and that for electrons is the insulator's conduction edge less the channel's. By our own rule, the glass's valence edge passes over one filled level for every 20 anions, which in oxides usually puts it 0.2 to 0.7 eV under the highest, and with nitrogen can put it further. Its conduction edge passes over up to as many empty levels that are spread over fewer than ten atoms.", "run_times": ["r²SCAN and HSE06 on the channel's crystal (4 atoms): 11 s on 16 vCPUs (Intel Xeon).", "melt, quench and vibrations of the glass with PET-MAD, 6 runs (108 atoms): 1,920 to 2,164 s each on 4 vCPUs (AMD EPYC).", "r²SCAN relaxation of the glass in the DFT code, 6 runs (108 atoms): 183 to 544 s each on 16 vCPUs (AMD EPYC, Intel Xeon).", "levels of the glass in the DFT code, once with HSE06 and twice with dielectric-dependent PBE0, 6 runs (108 atoms): 189 to 518 s each on 16 vCPUs (AMD EPYC, Intel Xeon).", "melt and quench of the insulator on the channel with PET-MAD, 10 runs (291 atoms): 767 to 2,018 s each on 16 vCPUs (AMD EPYC, Intel Xeon).", "r²SCAN relaxation of the stack in the DFT code, 10 runs (381 atoms): 426 to 1,284 s each on 16 vCPUs (AMD EPYC, Intel Xeon)."]}